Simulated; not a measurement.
{"property": "capture of carriers at a defect's level", "host": "4H-SiC", "formula": "SiC", "space_group": "P6_3mc", "defect": "Re on a site of Si", "symbol": "Re_Si", "level": "(+2/+1)", "lies_on": "the quasi-cubic site of Si", "series": ["Capture at the levels of Re_Si in 4H-SiC", "Capture at the (+2/+1) level of Re_Si in 4H-SiC, alone and with a neighbouring defect", "Capture at the (+2/+1) level of defects on a site of Si in 4H-SiC", "Capture at the (+2/+1) level of Re on a group-IV site, in several hosts"], "method": "Every value is calculated by DFT, and not measured, in our plane-wave PAW DFT code. Each is under its method's name: the screened hybrid HSE06; DD-r²SCAN, which is r²SCAN with a share of 1/ε∞ = 0.151 of unscreened exact exchange; the middle-range hybrid HISS; or plain r²SCAN, whose gap is too narrow. The cell has 160 sites, on r²SCAN's lattice, with a shifted 2×2×2 k-mesh and smooth cutoffs centred on 390 eV (HSE06 and HISS) and 420 eV (DD-r²SCAN and r²SCAN). Each charge's start came from a search of many sites, shapes and spins in r²SCAN and HSE06. HSE06 relaxed those starts. To find two states that a downhill path joins, one charge's structure is then given the other charge and relaxed. Each method relaxed both states at those spins, and followed each along the line through the minima, with closed shells kept unpolarised. Lower electronic states were searched for at both minima's structures, and not at the other points. The points take a looser SCF tolerance than the default, which moved a test's energy by under 0.2 meV. Where the carrier leaves its orbital on the defect, the difference of the two curves is extended as a straight line. Levels have Kumagai and Oba's correction (Phys. Rev. B 89, 195205), and count from that method's own band edges. The ions beyond the cell are added, as a second vibration that a point charge displaces, to the relaxation energies, Huang–Rhys factors, light, barriers and cross-sections. Cross-sections follow Alkauskas, Yan and Van de Walle (Phys. Rev. B 90, 075202), on each method's anharmonic curves. All take HSE06's electron–phonon coupling with the bands within 26 meV of the edge, uncorrected for the cell's charge, and a point charge's Sommerfeld factor at HSE06's harmonic mean mass. That analysis is by our own code. There is no spin–orbit coupling, dispersion term, vibrational entropy or narrowing of the gap by vibrations.", "lab_check": {"result": "This kind missed most of the marks that were set before it was compared with measurements. Only its levels passed. The figures are HSE06's, mostly for Si, Ge and GaN, and no gate oxide or silicon nitride was checked.", "levels": "Passed in HSE06 and DD-r²SCAN, and missed in the other two. 55 of 57 were found, and missed by 0.13 eV on average (10% of the gap), and by up to 0.67. DD-r²SCAN's missed by 0.13, HISS's by 0.18 and r²SCAN's by 0.28. Differences within a host missed by 0.14 eV, which is 90% of their mean size, though those over 0.2 eV had the right sign in 93% of pairs. The only three in oxides (Ga₂O₃ and ZnO) were all about 0.4 eV too shallow (34 to 71% of their depth). HSE06's gaps of GaN and AlN are 8% too narrow, and the other hybrids' 5 to 16% too wide. Oxides' gaps may be further off.", "relaxation_energies": "Missed. 20 were too large by 0.17 eV on average (53% of the measured mean), as an offset and not a factor, and the other hybrids' were larger still. In GaN about 0.07 eV of that comes from how the measured ones are defined. Changes within a host were good to 28%, and those over 0.1 eV had the right sign in 96% of pairs. Ten phonon energies were 37% too low, largely as they leave out the ions beyond the cell.", "light": "Missed. All 16 energies were too low, by 0.45 eV on average (17%; DD-r²SCAN's missed by 12% and HISS's by 11%) and by up to 1.3 in ZnO, though changes over 0.2 eV within a host all had the right sign. Ten widths in GaN were within 11% on average, but their order was unreliable.", "cross_sections": "Missed badly. 30 of 44 got a value. The 16 that release under three times their relaxation energy were off by a median factor of 10, and by up to 10⁵. The other 14 were off by a median factor of about 6,000, and by up to 10¹⁰ or more, nearly all too low, as were all 7 at attractive centres.", "barriers": "Missed. The cross-sections' own had a value for only 11, which missed by 0.02 eV on average, or as much as their size. Of the 16 classical barriers on the curves, 8 were under 0.1 eV, and the rest were 0.12 to 2.3 eV. So a high barrier or a small cross-section here doesn't show that the real capture is slow."}, "known_error": "A random sample, of 69 levels of 25 defects, was repeated in HSE06 in a cell about twice as large, at one k-point. In gaps over 2 eV the levels moved by 0.3% of the gap on average, the relaxation energies by 1.5% of their mean and the barriers by 5% of theirs. In narrower gaps those were 1.3%, 7% and 27%, the last mostly in a few cases. Cross-sections typically moved under twofold, but at worst by over 10⁵ (in Ge). By the later, fuller set of those repeats, about one in nine distances between the minima, and one in seven Huang–Rhys factors, moved by 10% or more. Searching 26 crossings in all coordinates changed their barriers by about 20% of their mean, and lowered 5 by over 0.1 eV. In a small cell, VASP's HSE06 repeated 172 sums of the two relaxation energies to 0.3% of their mean in the wider gaps, and to 0.5% in the narrower. In one more it ended in another electronic state, and was 55% higher. A barrier that rests on an extended curve is rough. Searching 47 defects again, with three times the random moves, found a state that was over 0.1 eV lower at 5 of their 154 stable charges (3%), all in oxides.", "definitions": "Q is the mass-weighted distance along the straight line from the higher charge's minimum (x = 0) to the lower's (x = 1). A charge's relaxation energy is its energy at the other's structure above its own minimum. Its phonon energy is from the cell's curvature along Q about that minimum, and its Huang–Rhys factor counts the phonons in its relaxation. A barrier on the curves is the least classical energy at which the two states meet, with the carrier at its band's edge. Tunnelling or a crossing off the line can make a real activation energy far lower, and a repulsive centre's field adds to it. Marcus's is (released − λ)²/4λ, for the mean relaxation energy λ, where the two are within twofold. A capture is inverted if it releases more than the final charge's relaxation energy. Light's energies are vertical ones, between the level and that band's edge. They're given where they lie in the gap and both charges keep the carrier on the defect, and don't show that it glows. A width is at half height, for a Gaussian. It takes one vibration along the line for all those in the cell, and so is narrower than they would give wherever soft and stiff ones both take part. A cross-section is for direct capture by many phonons alone, into one final structure, and is the coefficient over √(3kT/m), with the density-of-states mass. It leaves out capture through excited or hydrogen-like states, other vibrations, Auger capture and light, so a real one can be far larger. The carrier is taken to be in its band, though many oxides trap holes by themselves. A host's atom between the sites, with an empty site beside it, has sometimes just swung aside by about 1 Å, with its bonds whole. A small v is a vacancy.", "notes_with_values_in_HSE06_unless_they_name_another_method": ["Some of these results are doubtful; see the notes after them."], "band_gap_eV": {"HSE06": 3.14, "DD-r²SCAN": 3.5, "HISS": 3.68, "r²SCAN": 2.61}, "level_above_valence_band_eV": {"HSE06": 0.21, "DD-r²SCAN": 0.25, "HISS": 0.26, "r²SCAN": -0.05}, "distance_between_the_minima_u½Å": {"HSE06": 0.58, "DD-r²SCAN": 0.58, "HISS": 0.61, "r²SCAN": 0.54}, "longest_move_of_an_atom_Å": {"HSE06": 0.06, "DD-r²SCAN": 0.06, "HISS": 0.06, "r²SCAN": 0.05}, "part_of_each_relaxation_energy_from_ions_beyond_the_cell_eV": 0.09, "states": [{"charge": 2, "net_spin_μB": 1, "structure_in_HSE06": "One Re lies on a 4-fold site of Si, with 4 C at 1.93 to 1.94 Å.", "relaxation_energy_eV": {"HSE06": 0.33, "DD-r²SCAN": 0.33, "HISS": 0.37, "r²SCAN": 0.29}, "phonon_energy_meV": {"HSE06": 78, "DD-r²SCAN": 79, "HISS": 81, "r²SCAN": 76}, "Huang_Rhys_factor": {"HSE06": 3.8, "DD-r²SCAN": 3.8, "HISS": 4.2, "r²SCAN": 3.4}}, {"charge": 1, "net_spin_μB": 2, "structure_in_HSE06": "One Re lies on a 4-fold site of Si, with 4 C at 1.97 to 1.99 Å.", "relaxation_energy_eV": {"HSE06": 0.33, "DD-r²SCAN": 0.34, "HISS": 0.38, "r²SCAN": 0.3}, "phonon_energy_meV": {"HSE06": 79, "DD-r²SCAN": 79, "HISS": 81, "r²SCAN": 78}, "Huang_Rhys_factor": {"HSE06": 3.9, "DD-r²SCAN": 3.9, "HISS": 4.3, "r²SCAN": 3.4}}], "electron_capture": {"reaction": "Re_Si(+2) + e⁻ → Re_Si(+1)", "centre": "attractive", "energy_released_eV": {"HSE06": 2.93, "DD-r²SCAN": 3.25, "HISS": 3.42, "r²SCAN": 2.65}, "barrier_on_the_curves_eV": {"HSE06": "over 2.5", "DD-r²SCAN": "over 2.5", "HISS": "over 2.5", "r²SCAN": "over 2.5"}, "Marcus's_barrier_eV": {"HSE06": "over 2.5", "DD-r²SCAN": "over 2.5", "HISS": "over 2.5", "r²SCAN": "over 2.5"}, "emitted_light_eV": {"HSE06": 2.6, "DD-r²SCAN": 2.91, "HISS": 3.05, "r²SCAN": 2.35}, "its_width_at_0_K_eV": {"HSE06": 0.41, "DD-r²SCAN": 0.41, "HISS": 0.43, "r²SCAN": 0.39}, "doubts_on_the_cross_section": "In HSE06 the capture releases over three times its relaxation energy, where one vibration gives far too little, and other routes usually take over. An attractive centre often captures much faster through its hydrogen-like states.", "direct_multiphonon_cross_section_at_300_K_cm²": {"HSE06": "under 1e-24", "DD-r²SCAN": "under 1e-24", "HISS": "under 1e-24", "r²SCAN": "under 1e-24"}, "in_HSE06": {"coupling_eV_per_u½Å": 0.015, "coupling_taken_at": "Re_Si(+1)", "Sommerfeld_factor_at_300_K": 19.0}}, "hole_capture": {"reaction": "Re_Si(+1) + h⁺ → Re_Si(+2)", "centre": "repulsive", "energy_released_eV": {"HSE06": 0.21, "DD-r²SCAN": 0.25, "HISS": 0.26, "r²SCAN": -0.05}, "barrier_on_the_curves_eV": {"HSE06": 0.01, "DD-r²SCAN": 0.01, "HISS": 0.01}, "Marcus's_barrier_eV": {"HSE06": 0.01, "DD-r²SCAN": 0.01, "HISS": 0.01, "r²SCAN": 0.1}, "absorbed_light_that_frees_the_carrier_eV": {"HSE06": 0.54, "DD-r²SCAN": 0.59, "HISS": 0.63, "r²SCAN": 0.25}, "direct_multiphonon_cross_section_at_300_K_cm²": {"HSE06": 6.4e-19, "DD-r²SCAN": 8.2e-19, "HISS": 7.4e-19, "r²SCAN": 2.1e-20}, "its_range_among_the_hybrids_in_decades": 0.1, "in_HSE06": {"coupling_eV_per_u½Å": 0.016, "coupling_taken_at": "Re_Si(+2)", "Sommerfeld_factor_at_300_K": 0.0028, "coefficient_at_300_K_cm³_per_s": 5.9e-12, "cross_section_cm²": {"150 K": 1.2e-19, "450 K": 1.3e-18}, "its_activation_energy_near_300_K_eV": 0.05}}, "agreement_between_methods": {"the_level_lies": {"in the gap's lower half": "HSE06, DD-r²SCAN and HISS", "outside the gap": "r²SCAN"}, "the_lower_barrier_on_the_curves_is": {"the hole's": "HSE06, DD-r²SCAN, HISS and r²SCAN"}, "the_electron's_capture_is": {"inverted": "HSE06, DD-r²SCAN, HISS and r²SCAN"}, "the_hole's_capture_is": {"not inverted": "HSE06, DD-r²SCAN, HISS and r²SCAN"}, "range_of_λ_among_the_hybrids_as_percent_of_its_mean": 12}, "atoms_in_HSE06": {"orbital_that_takes_the_carrier": "By Löwdin's projections at x = 0.5 and one k-point, which can make like atoms differ, it has 54% on Re1 (mostly d), and 3% on the half of the atoms that is furthest from the defect.", "bonds_and_near_distances_that_change_most_Å_from_+2_to_+1": ["C4–Si3 1.955 → 1.905", "C4–Re1 1.942 → 1.990", "Si1–C1 1.951 → 1.904", "C4–Si4 1.948 → 1.905", "C1–Re1 1.933 → 1.974", "C2–Si2 1.936 → 1.896"], "columns": "atom | place at x = 0, in Å from the defect's middle | move to x = 1, in Å | moments at x = 0 and 1, in μB | Bader charges likewise", "nearest_atoms": ["Re1 | 0.00 0.00 0.00 | 0.00 -0.01 0.00 | 0.68 1.38 | 1.60 1.47", "C1 | 1.61 0.90 -0.57 | 0.01 0.03 -0.03 | 0.02 0.04 | -2.24 -2.35", "C2 | -1.61 0.90 -0.58 | -0.01 0.04 -0.03 | 0.02 0.04 | -2.24 -2.35", "C3 | -0.01 -1.84 -0.62 | 0.00 -0.04 0.01 | 0.03 0.04 | -2.25 -2.35", "C4 | 0.01 0.03 1.94 | -0.01 -0.03 0.05 | 0.03 0.05 | -2.23 -2.36", "Si1 | 1.56 0.90 -2.52 | 0.01 0.00 0.01 | 0.01 0.03 | 2.84 2.85", "Si2 | -1.55 2.72 0.07 | 0.00 -0.01 -0.01 | 0.01 0.02 | 2.85 2.86", "Si3 | -1.58 -0.92 2.58 | 0.01 0.01 0.00 | 0.01 0.03 | 2.83 2.84", "Si4 | 1.58 -0.92 2.59 | -0.02 0.01 0.00 | 0.01 0.03 | 2.83 2.84"]}, "curves_in_HSE06": {"columns": "x | Q in u½Å | the cell's energy in eV above its own minimum, of Re_Si(+2) | of Re_Si(+1). Brackets mark a point that the curve leaves out, as one charge's electrons are changing their state there or before it, and a dash one that wasn't obtained.", "points": ["-3.21 | -1.85 | 2.604 | 4.302", "-2.37 | -1.36 | 1.404 | 2.758", "-1.56 | -0.90 | 0.603 | 1.595", "-0.76 | -0.44 | 0.142 | 0.755", "0.00 | 0.00 | 0.000 | 0.245", "0.25 | 0.14 | 0.015 | 0.138", "0.50 | 0.29 | 0.061 | 0.061", "0.75 | 0.43 | 0.136 | 0.015", "1.00 | 0.58 | 0.240 | 0.000", "1.76 | 1.01 | (0.641) | 0.140", "2.56 | 1.48 | – | 0.601", "3.38 | 1.95 | – | 1.401", "4.24 | 2.45 | – | 2.602"]}, "host_crystal": {"primitive_cell_Å": ["3.0779 0.0000 0.0000", "-1.5390 2.6655 0.0000", "0.0000 0.0000 10.0772"], "supercell_matrix": [[0, 4, 0], [2, -1, -1], [-5, -2, 0]], "nearest_image_Å": 12.3, "means_over_directions_in_r²SCAN": {"optical_permittivity": 6.64, "static_permittivity": 10.0, "mean_longitudinal_optical_phonon_meV": 121}, "masses_of_one_band_and_valley_in_HSE06": {"electron": {"density_of_states": 0.35, "harmonic_mean": 0.34}, "hole": {"density_of_states": 1.6, "harmonic_mean": 0.68}}}, "notes_on_the_results": {"notes_with_values_in_HSE06_unless_they_name_another_method": ["In r²SCAN the level lies outside the gap, so one of the two charges would give up its carrier to a band."]}, "run_times": ["HSE06 relaxation and search for lower electronic states in our DFT code, 3 runs (160 atoms): 26 to 51 s each on one H200.", "HSE06 in our DFT code: both charges' relaxations, the points of both curves, and the searches for lower electronic states (160 atoms): 201 s on one H200.", "HSE06 relaxation of the perfect supercell, and band edges in the primitive cell, in our DFT code (160 atoms): 12 s on one H200.", "HSE06 electron–phonon couplings with the band edges in our DFT code (160 atoms): 126 s on one H200.", "DD-r²SCAN in our DFT code: both charges' relaxations, the points of both curves, and the searches for lower electronic states (160 atoms): 260 s on one H200.", "DD-r²SCAN relaxation of the perfect supercell, and band edges in the primitive cell, in our DFT code (160 atoms): 17 s on one H200.", "HISS in our DFT code: both charges' relaxations, the points of both curves, and the searches for lower electronic states (160 atoms): 244 s on one H200.", "HISS relaxation of the perfect supercell, and band edges in the primitive cell, in our DFT code (160 atoms): 33 s on one H200.", "r²SCAN in our DFT code: both charges' relaxations, the points of both curves, and the searches for lower electronic states (160 atoms): 1,488 s on 32 vCPUs (Intel Xeon).", "r²SCAN relaxation of the perfect supercell, and band edges in the primitive cell, in our DFT code (160 atoms): 19 s on 32 vCPUs (AMD EPYC)."]}